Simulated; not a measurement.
{"material": "amorphous Zr₀.₈Dy₀.₂O₁.₉ on InGaAs₂", "family": "amorphous insulators on silicon, germanium and other cubic channels", "design": {"channel": "InGaAs2", "host": "Zr", "guest": "Dy", "share": 0.2, "nitrogen": 0}, "what": "one periodic stack of amorphous Zr₀.₈Dy₀.₂O₁.₉ and InGaAs₂(001), with two interfaces", "formula": "Dy10Ga24In24Zr40As40O107", "method": "A stack is periodic, with two abrupt interfaces on InGaAs₂(001), and has no native oxide, interlayer or hydrogen. No fixed charge is added. Both of the channel's faces end in Ga and In. The insulator has just enough extra anions to take the electrons of the faces' cut bonds. The channel is an unstrained, ordered cell of eight atoms, and not a random alloy. The insulator was melted and quenched between the faces by the learned potential PET-MAD, with every mass set to 25 u, under restraints that keep the channel whole, its back bonds free of anions, the anions apart and the film unpolarised. Then r²SCAN relaxed it for up to about eight steps at one k-point, with the channel's inner planes held, and lined up the two sides by the potentials at their atoms. The insulator's edges are medians over 3 cells of the glass alone, which PET-MAD quenched and r²SCAN relaxed. They are from PBE0 with 1/ε∞ of exact exchange, in one snapshot of PET-MAD's zero-point and 300 K vibrations. The channel's edges are HSE06's at r²SCAN's lattice, with the valence edge raised as spin–orbit coupling raises r²SCAN's. The code is our DFT code, but for the channel's lattice and spin–orbit shift and the glass's ε∞, which are VASP's. VASP is version 6.6.1, in our patched build r9 for the channel, and its unpatched build for the permittivity. Stacks and cells of the glass are tested by their structures, with limits of our own, and those that fail are left out of the means. A stack fails if no chain of bonds leads through its insulator, if it holds a molecule of N₂, or if it partly crystallised. A cell of the glass fails for either of the last two reasons, and also counts as partly crystallised if neighbouring cations' bond-order vectors q₆ overlap by over 0.5 on average. One with a bond between two anions is also run in r²SCAN on 2×2×2 k-points, and fails unless it has a gap of at least 0.5 eV there. Any that fail several tests are counted under only one. The method's own check against measurements was made without these tests.", "check_against_measurements": {"summary": "This method failed its check, against internal photoemission from one group on 12 channels and photoemission from seven groups on silicon. Between channels, a change in the insulator's conduction edge over the channel's valence edge was 0.68 eV off (root mean square), where 0.5 was allowed and predicting no change gives 0.70. A change of insulator was 0.69 eV off for electrons, against 0.64, and 0.87 for holes, against 0.92. Without silica, both were about twice as far off as predicting no change. Against internal photoemission, the conduction edges of insulators other than silica lay 0.5 eV too low on silicon, on average, and 0.5 eV too high on germanium. Barriers for holes were 0.7 eV too high on average, and Al₂O₃'s and HfO₂'s on silicon 0.9 to 2.3 eV too high. Nine of the alloy channels weren't compared, SiGe among them. The channel's gap, which the barrier for electrons subtracts, is unchecked, as are the density, the permittivity and the bonds.", "properties": {}}, "known_limit": "Where our DFT code holds a lanthanide's 4f shell in the core, it uses pslibrary's PAW files with an added f projector. That projector was set by agreement with VASP, so a repeat in VASP isn't wholly independent.", "caveats": ["The potential feels no long-range field, and it sets where the ions near the interface end up, and so the interface's dipole. Melting eight pairs again in r²SCAN moved their mean barriers by up to 0.7 eV, and the standard errors leave that out.", "A stack has a gap if r²SCAN gives it over 0.3 eV at its one k-point. The others are averaged in, and the mean is unsound if they are the majority.", "The learned potential treated Dy as Y. DFT has Dy with its 4f shell in the core, so the edges leave out any 4f levels.", "By our own rule, a cell is partly crystallised if its cations' strongest Bragg peak is over half a perfect crystal's. Glassy ones have 0.15 to 0.4 of it, and some lie between.", "The hybrid's gaps of these glasses can miss those of real films by about 2 eV either way. Silica's is 9.9 eV against a measured 8.9 (Afanas'ev and Stesmans, 2000)."], "this_stack": {"electron_barrier_ev": 2.355, "hole_barrier_ev": 2.334, "r2scan_gap_at_one_k_point_ev": 1.431}, "mean_of_all_stacks": {"electron_barrier_ev": 2.265, "hole_barrier_ev": 2.423, "percent_with_a_gap": 100.0}, "stacks_in_the_mean": "10 of 10", "partly_crystallised": false, "strongest_bragg_peak_of_the_cations": 0.222, "mean_atom_of_the_channel_faces": {"bonds_to_insulator_anions": 2.125, "bonds_to_insulator_cations": 0.0, "bonds_along_the_face": 0.0, "share_with_under_four_bonds": 0.0}, "largest_force_left_ev_angstrom": 0.199, "quench_ps": 13.8, "structure_from_learned_potential": {"lattice_angstrom": [[11.782, 0.0, 0.0], [0.0, 11.782, 0.0], [0.0, 0.0, 32.34]], "sites_fractional": [["Ga", 0.0062, 0.0086, 0.4536], ["In", 0.2391, 0.2234, 0.4587], ["Ga", 0.0204, 0.5125, 0.4469], ["In", 0.2344, 0.7182, 0.4652], ["Ga", 0.5088, 0.9894, 0.4443], ["In", 0.8167, 0.3155, 0.4608], ["Ga", 0.4956, 0.5116, 0.461], ["In", 0.8035, 0.7922, 0.4548], ["As", 0.1303, 0.3701, 0.4102], ["As", 0.3902, 0.1303, 0.4089], ["As", 0.1241, 0.8699, 0.4144], ["As", 0.3881, 0.6347, 0.4126], ["As", 0.6248, 0.3831, 0.4196], ["As", 0.8915, 0.1444, 0.4123], ["As", 0.635, 0.866, 0.4069], ["As", 0.8946, 0.6365, 0.4067], ["Ga", 0.0061, 0.2538, 0.3635], ["In", 0.2517, 0.9996, 0.3659], ["Ga", 0.0091, 0.7586, 0.3633], ["In", 0.2598, 0.506, 0.3651], ["Ga", 0.5062, 0.2576, 0.3662], ["In", 0.7576, 0.0108, 0.3651], ["Ga", 0.5042, 0.7506, 0.3641], ["In", 0.7492, 0.5053, 0.3663], ["As", 0.1151, 0.125, 0.3188], ["As", 0.385, 0.375, 0.3188], ["As", 0.1151, 0.625, 0.3188], ["As", 0.385, 0.875, 0.3188], ["As", 0.6151, 0.125, 0.3188], ["As", 0.885, 0.375, 0.3188], ["As", 0.6151, 0.625, 0.3188], ["As", 0.885, 0.875, 0.3188], ["Ga", 0.0, 0.0, 0.2732], ["In", 0.25, 0.25, 0.2732], ["Ga", 0.0, 0.5, 0.2732], ["In", 0.25, 0.75, 0.2732], ["Ga", 0.5, 0.0, 0.2732], ["In", 0.75, 0.25, 0.2732], ["Ga", 0.5, 0.5, 0.2732], ["In", 0.75, 0.75, 0.2732], ["As", 0.1151, 0.375, 0.2277], ["As", 0.385, 0.125, 0.2277], ["As", 0.1151, 0.875, 0.2277], ["As", 0.385, 0.625, 0.2277], ["As", 0.6151, 0.375, 0.2277], ["As", 0.885, 0.125, 0.2277], ["As", 0.6151, 0.875, 0.2277], ["As", 0.885, 0.625, 0.2277], ["Ga", 0.0, 0.25, 0.1822], ["In", 0.25, 0.0, 0.1822], ["Ga", 0.0, 0.75, 0.1822], ["In", 0.25, 0.5, 0.1822], ["Ga", 0.5, 0.25, 0.1822], ["In", 0.75, 0.0, 0.1822], ["Ga", 0.5, 0.75, 0.1822], ["In", 0.75, 0.5, 0.1822], ["As", 0.1151, 0.125, 0.1366], ["As", 0.385, 0.375, 0.1366], ["As", 0.1151, 0.625, 0.1366], ["As", 0.385, 0.875, 0.1366], ["As", 0.6151, 0.125, 0.1366], ["As", 0.885, 0.375, 0.1366], ["As", 0.6151, 0.625, 0.1366], ["As", 0.885, 0.875, 0.1366], ["Ga", 0.9993, 0.0017, 0.0898], ["In", 0.2407, 0.2533, 0.0892], ["Ga", 0.9979, 0.5088, 0.0896], ["In", 0.2551, 0.7421, 0.0893], ["Ga", 0.491, 0.0039, 0.0914], ["In", 0.7459, 0.2567, 0.0919], ["Ga", 0.496, 0.5034, 0.0925], ["In", 0.745, 0.7589, 0.0906], ["As", 0.1179, 0.3908, 0.0413], ["As", 0.363, 0.11, 0.0434], ["As", 0.1199, 0.8714, 0.0445], ["As", 0.38, 0.6066, 0.042], ["As", 0.6185, 0.3933, 0.0484], ["As", 0.8735, 0.1279, 0.0445], ["As", 0.6073, 0.886, 0.0444], ["As", 0.8818, 0.6404, 0.045], ["Ga", 0.9622, 0.2904, 0.0082], ["In", 0.2678, 0.9374, 0.9886], ["Ga", 0.9857, 0.774, 0.9979], ["In", 0.2757, 0.4587, 0.9833], ["Ga", 0.4867, 0.2589, 0.0173], ["In", 0.6902, 0.0552, 0.0007], ["Ga", 0.5074, 0.7369, 0.0041], ["In", 0.741, 0.5319, 0.9978], ["Zr", 0.2893, 0.3968, 0.8821], ["O", 0.6201, 0.8916, 0.6529], ["O", 0.6164, 0.0667, 0.4751], ["Zr", 0.6663, 0.1263, 0.5269], ["O", 0.5381, 0.7746, 0.5641], ["O", 0.2922, 0.7345, 0.8593], ["O", 0.0952, 0.6082, 0.4836], ["Zr", 0.7575, 0.3513, 0.5731], ["O", 0.6122, 0.8327, 0.7428], ["O", 0.9768, 0.2279, 0.9537], ["O", 0.157, 0.8822, 0.6294], ["Zr", 0.1672, 0.0808, 0.5436], ["O", 0.9292, 0.7696, 0.7891], ["O", 0.7283, 0.3649, 0.7308], ["O", 0.6542, 0.573, 0.858], ["Zr", 0.6284, 0.223, 0.7568], ["O", 0.5774, 0.1808, 0.9795], ["Zr", 0.3952, 0.1263, 0.8456], ["Zr", 0.7795, 0.2718, 0.6715], ["O", 0.7954, 0.7225, 0.5151], ["Zr", 0.3697, 0.3988, 0.7789], ["Zr", 0.927, 0.0424, 0.9449], ["O", 0.06, 0.8428, 0.8514], ["Zr", 0.3758, 0.85, 0.8208], ["Zr", 0.5052, 0.4216, 0.6324], ["O", 0.9228, 0.9084, 0.9795], ["O", 0.8347, 0.7437, 0.8803], ["O", 0.0372, 0.5393, 0.5912], ["O", 0.753, 0.0659, 0.9395], ["O", 0.7413, 0.0239, 0.5668], ["O", 0.8578, 0.4579, 0.6694], ["O", 0.6175, 0.6589, 0.974], ["O", 0.6549, 0.8557, 0.9169], ["Zr", 0.9308, 0.0406, 0.7405], ["O", 0.3276, 0.2812, 0.8244], ["O", 0.0853, 0.5439, 0.7771], ["O", 0.546, 0.5757, 0.5969], ["O", 0.4641, 0.7141, 0.8011], ["Zr", 0.2686, 0.0089, 0.6431], ["O", 0.0208, 0.6862, 0.953], ["O", 0.752, 0.0342, 0.8493], ["Zr", 0.7795, 0.7682, 0.754], ["Zr", 0.7811, 0.8189, 0.6515], ["O", 0.4027, 0.4046, 0.5788], ["O", 0.4478, 0.0441, 0.6602], ["O", 0.7647, 0.1106, 0.7656], ["O", 0.2055, 0.3448, 0.755], ["Zr", 0.9402, 0.627, 0.9051], ["Zr", 0.4881, 0.9166, 0.7042], ["O", 0.6759, 0.3725, 0.6294], ["O", 0.93, 0.4495, 0.8892], ["O", 0.8919, 0.2152, 0.8828], ["Zr", 0.64, 0.0051, 0.8923], ["O", 0.4571, 0.747, 0.6849], ["Zr", 0.2287, 0.9896, 0.7481], ["O", 0.8995, 0.9251, 0.4841], ["O", 0.5416, 0.1385, 0.8073], ["O", 0.7444, 0.6942, 0.6936], ["Zr", 0.1726, 0.5112, 0.7258], ["O", 0.8622, 0.5042, 0.8083], ["O", 0.3093, 0.9781, 0.863], ["Zr", 0.6704, 0.6591, 0.5538], ["Zr", 0.6679, 0.6881, 0.9112], ["O", 0.1154, 0.0647, 0.9372], ["O", 0.0041, 0.0571, 0.5641], ["O", 0.5645, 0.5233, 0.6845], ["Zr", 0.4593, 0.7366, 0.6219], ["O", 0.0697, 0.9358, 0.7269], ["Zr", 0.8871, 0.8824, 0.8398], ["Dy", 0.1105, 0.7157, 0.8086], ["Dy", 0.1925, 0.7681, 0.5764], ["O", 0.491, 0.6945, 0.9021], ["O", 0.3311, 0.6436, 0.6015], ["O", 0.3863, 0.3698, 0.6721], ["O", 0.4873, 0.2344, 0.624], ["O", 0.229, 0.9306, 0.541], ["O", 0.5996, 0.2757, 0.5542], ["O", 0.1139, 0.0985, 0.4826], ["O", 0.6172, 0.2244, 0.6894], ["O", 0.3104, 0.704, 0.5241], ["O", 0.0573, 0.5999, 0.8584], ["Zr", 0.0096, 0.4536, 0.8277], ["O", 0.9792, 0.2791, 0.8033], ["Zr", 0.6063, 0.9758, 0.788], ["O", 0.9177, 0.4478, 0.4841], ["O", 0.4128, 0.9054, 0.4746], ["O", 0.2872, 0.1214, 0.5928], ["O", 0.3081, 0.4954, 0.8299], ["O", 0.1138, 0.6405, 0.6894], ["O", 0.2871, 0.2073, 0.5208], ["Zr", 0.7002, 0.4766, 0.8092], ["O", 0.1313, 0.3414, 0.856], ["O", 0.4613, 0.2788, 0.7467], ["O", 0.371, 0.8775, 0.6083], ["Dy", 0.8831, 0.884, 0.5535], ["O", 0.427, 0.9305, 0.7668], ["O", 0.3022, 0.9165, 0.6979], ["O", 0.1248, 0.1202, 0.8571], ["O", 0.3953, 0.8095, 0.9727], ["O", 0.4171, 0.3447, 0.9746], ["O", 0.02, 0.7624, 0.5537], ["O", 0.5195, 0.1321, 0.8948], ["O", 0.5596, 0.5883, 0.5096], ["O", 0.2815, 0.0952, 0.7939], ["O", 0.9265, 0.7014, 0.6507], ["Zr", 0.1557, 0.2182, 0.8044], ["O", 0.5087, 0.0745, 0.5574], ["O", 0.9502, 0.9737, 0.8917], ["Zr", 0.9992, 0.5459, 0.6489], ["Zr", 0.4167, 0.2299, 0.5664], ["Zr", 0.5202, 0.2825, 0.926], ["Dy", 0.1123, 0.2354, 0.6963], ["Zr", 0.4087, 0.5618, 0.5455], ["O", 0.924, 0.1814, 0.6984], ["O", 0.2746, 0.1372, 0.6951], ["Zr", 0.1439, 0.9579, 0.8852], ["O", 0.3089, 0.2203, 0.8977], ["O", 0.718, 0.3, 0.8123], ["O", 0.6989, 0.5997, 0.7602], ["O", 0.8507, 0.891, 0.714], ["O", 0.9369, 0.0276, 0.8026], ["Zr", 0.7235, 0.5212, 0.7016], ["O", 0.5241, 0.478, 0.7909], ["Zr", 0.3275, 0.7232, 0.9201], ["O", 0.7937, 0.2498, 0.5209], ["O", 0.5234, 0.9407, 0.8437], ["O", 0.8745, 0.2722, 0.61], ["O", 0.2952, 0.5574, 0.927], ["Dy", 0.4645, 0.5834, 0.8483], ["O", 0.0957, 0.1294, 0.7529], ["O", 0.0939, 0.1092, 0.6446], ["O", 0.791, 0.5758, 0.9356], ["O", 0.851, 0.3834, 0.9849], ["O", 0.2147, 0.86, 0.9317], ["Dy", 0.422, 0.9058, 0.5385], ["O", 0.2274, 0.8499, 0.7858], ["O", 0.0956, 0.4176, 0.6811], ["Dy", 0.6073, 0.0617, 0.6231], ["O", 0.7592, 0.7647, 0.5935], ["Dy", 0.0491, 0.8187, 0.6763], ["O", 0.9086, 0.9279, 0.63], ["Zr", 0.12, 0.2233, 0.9099], ["Zr", 0.8462, 0.18, 0.824], ["Zr", 0.9377, 0.0986, 0.6205], ["O", 0.7705, 0.1132, 0.6465], ["Dy", 0.5017, 0.6444, 0.7401], ["O", 0.6762, 0.337, 0.9181], ["Dy", 0.9567, 0.5947, 0.5342], ["O", 0.7798, 0.5149, 0.5601], ["Zr", 0.8424, 0.3395, 0.9229], ["O", 0.3795, 0.4655, 0.4959], ["O", 0.3347, 0.5415, 0.7412], ["Zr", 0.4345, 0.213, 0.6878], ["O", 0.1826, 0.3654, 0.9359], ["O", 0.569, 0.0578, 0.7322], ["O", 0.7378, 0.862, 0.8041], ["O", 0.4607, 0.4051, 0.8875]]}, "structure_after_r2scan": {"lattice_angstrom": [[11.782, 0.0, 0.0], [0.0, 11.782, 0.0], [0.0, 0.0, 32.34]], "sites_fractional": [["Ga", 0.0016, 0.0023, 0.4539], ["In", 0.2334, 0.2176, 0.4591], ["Ga", 0.0162, 0.5066, 0.4457], ["In", 0.2287, 0.7091, 0.4637], ["Ga", 0.507, 0.991, 0.4425], ["In", 0.8126, 0.3077, 0.46], ["Ga", 0.4919, 0.5054, 0.4595], ["In", 0.801, 0.7858, 0.4547], ["As", 0.1284, 0.3649, 0.4099], ["As", 0.386, 0.1313, 0.4084], ["As", 0.1213, 0.8652, 0.4145], ["As", 0.3875, 0.6331, 0.4121], ["As", 0.622, 0.3763, 0.419], ["As", 0.8899, 0.1399, 0.4119], ["As", 0.633, 0.862, 0.407], ["As", 0.8921, 0.6331, 0.4059], ["Ga", 0.0042, 0.2513, 0.3634], ["In", 0.2494, 0.9972, 0.3663], ["Ga", 0.0071, 0.7567, 0.3631], ["In", 0.2582, 0.5037, 0.3655], ["Ga", 0.5047, 0.2561, 0.3657], ["In", 0.7554, 0.0077, 0.3655], ["Ga", 0.5026, 0.7495, 0.3638], ["In", 0.7458, 0.5013, 0.3665], ["As", 0.1151, 0.125, 0.3188], ["As", 0.385, 0.375, 0.3188], ["As", 0.1151, 0.625, 0.3188], ["As", 0.385, 0.875, 0.3188], ["As", 0.6151, 0.125, 0.3188], ["As", 0.885, 0.375, 0.3188], ["As", 0.6151, 0.625, 0.3188], ["As", 0.885, 0.875, 0.3188], ["Ga", 0.0, 0.0, 0.2732], ["In", 0.25, 0.25, 0.2732], ["Ga", 0.0, 0.5, 0.2732], ["In", 0.25, 0.75, 0.2732], ["Ga", 0.5, 0.0, 0.2732], ["In", 0.75, 0.25, 0.2732], ["Ga", 0.5, 0.5, 0.2732], ["In", 0.75, 0.75, 0.2732], ["As", 0.1151, 0.375, 0.2277], ["As", 0.385, 0.125, 0.2277], ["As", 0.1151, 0.875, 0.2277], ["As", 0.385, 0.625, 0.2277], ["As", 0.6151, 0.375, 0.2277], ["As", 0.885, 0.125, 0.2277], ["As", 0.6151, 0.875, 0.2277], ["As", 0.885, 0.625, 0.2277], ["Ga", 0.0, 0.25, 0.1822], ["In", 0.25, 0.0, 0.1822], ["Ga", 0.0, 0.75, 0.1822], ["In", 0.25, 0.5, 0.1822], ["Ga", 0.5, 0.25, 0.1822], ["In", 0.75, 0.0, 0.1822], ["Ga", 0.5, 0.75, 0.1822], ["In", 0.75, 0.5, 0.1822], ["As", 0.1151, 0.125, 0.1366], ["As", 0.385, 0.375, 0.1366], ["As", 0.1151, 0.625, 0.1366], ["As", 0.385, 0.875, 0.1366], ["As", 0.6151, 0.125, 0.1366], ["As", 0.885, 0.375, 0.1366], ["As", 0.6151, 0.625, 0.1366], ["As", 0.885, 0.875, 0.1366], ["Ga", 0.0006, 0.9981, 0.0897], ["In", 0.2411, 0.2515, 0.0885], ["Ga", 0.9987, 0.506, 0.0895], ["In", 0.2582, 0.7392, 0.089], ["Ga", 0.492, 0.0013, 0.0913], ["In", 0.7446, 0.2565, 0.092], ["Ga", 0.4928, 0.5054, 0.0924], ["In", 0.7454, 0.7583, 0.0904], ["As", 0.109, 0.3807, 0.0392], ["As", 0.3631, 0.1053, 0.0434], ["As", 0.1188, 0.8666, 0.0443], ["As", 0.3716, 0.5963, 0.0412], ["As", 0.6117, 0.3894, 0.0489], ["As", 0.8659, 0.1181, 0.045], ["As", 0.6033, 0.8794, 0.0438], ["As", 0.8806, 0.6338, 0.0454], ["Ga", 0.945, 0.2808, 0.0083], ["In", 0.2712, 0.9316, 0.9901], ["Ga", 0.9844, 0.7637, 0.9983], ["In", 0.2592, 0.4383, 0.9794], ["Ga", 0.4811, 0.2576, 0.0161], ["In", 0.6797, 0.0529, 0.0012], ["Ga", 0.503, 0.7255, 0.0043], ["In", 0.7342, 0.5263, 0.9997], ["Zr", 0.2866, 0.36, 0.8776], ["O", 0.6102, 0.8684, 0.6502], ["O", 0.617, 0.0719, 0.4708], ["Zr", 0.6654, 0.1137, 0.5248], ["O", 0.5327, 0.761, 0.5621], ["O", 0.2895, 0.7166, 0.86], ["O", 0.091, 0.6004, 0.4829], ["Zr", 0.7537, 0.3371, 0.5718], ["O", 0.6, 0.8037, 0.742], ["O", 0.9414, 0.221, 0.9533], ["O", 0.153, 0.8652, 0.6273], ["Zr", 0.16, 0.0701, 0.5438], ["O", 0.9178, 0.7523, 0.7886], ["O", 0.7233, 0.3419, 0.7263], ["O", 0.6354, 0.5616, 0.8568], ["Zr", 0.6224, 0.1983, 0.754], ["O", 0.5713, 0.1789, 0.9779], ["Zr", 0.3978, 0.1009, 0.8449], ["Zr", 0.7707, 0.2514, 0.6695], ["O", 0.7922, 0.7126, 0.5144], ["Zr", 0.3626, 0.3802, 0.777], ["Zr", 0.9171, 0.0274, 0.9474], ["O", 0.0536, 0.8385, 0.8496], ["Zr", 0.358, 0.8331, 0.82], ["Zr", 0.4998, 0.4072, 0.6308], ["O", 0.9146, 0.8964, 0.9826], ["O", 0.8309, 0.723, 0.8794], ["O", 0.0249, 0.516, 0.5894], ["O", 0.7433, 0.048, 0.9402], ["O", 0.7335, 0.0041, 0.5641], ["O", 0.8513, 0.4416, 0.6674], ["O", 0.6181, 0.6503, 0.9741], ["O", 0.6469, 0.8341, 0.9117], ["Zr", 0.924, 0.023, 0.7389], ["O", 0.3216, 0.2568, 0.8216], ["O", 0.069, 0.5274, 0.7752], ["O", 0.5423, 0.5649, 0.5966], ["O", 0.4519, 0.7012, 0.7999], ["Zr", 0.2643, 0.9924, 0.6409], ["O", 0.0105, 0.6772, 0.952], ["O", 0.7505, 0.0215, 0.847], ["Zr", 0.7694, 0.7499, 0.7536], ["Zr", 0.776, 0.8008, 0.6515], ["O", 0.4044, 0.3923, 0.576], ["O", 0.4435, 0.0273, 0.6598], ["O", 0.7754, 0.1108, 0.7596], ["O", 0.1977, 0.3268, 0.7533], ["Zr", 0.9369, 0.6072, 0.905], ["Zr", 0.4806, 0.8963, 0.7023], ["O", 0.6694, 0.3556, 0.6284], ["O", 0.959, 0.4237, 0.8975], ["O", 0.8864, 0.221, 0.8789], ["Zr", 0.6439, 0.9894, 0.8918], ["O", 0.4485, 0.7279, 0.6834], ["Zr", 0.2204, 0.9712, 0.7453], ["O", 0.8968, 0.9165, 0.4843], ["O", 0.5375, 0.1148, 0.8037], ["O", 0.7396, 0.675, 0.6934], ["Zr", 0.1631, 0.4936, 0.7247], ["O", 0.8452, 0.4761, 0.8244], ["O", 0.2948, 0.9646, 0.8622], ["Zr", 0.667, 0.6468, 0.5529], ["Zr", 0.6558, 0.6675, 0.9099], ["O", 0.0883, 0.0721, 0.9336], ["O", 0.9971, 0.0405, 0.5641], ["O", 0.5581, 0.505, 0.6841], ["Zr", 0.4563, 0.7225, 0.6204], ["O", 0.0627, 0.9144, 0.7252], ["Zr", 0.8774, 0.8683, 0.8403], ["Dy", 0.0921, 0.7054, 0.8063], ["Dy", 0.1898, 0.7567, 0.5737], ["O", 0.4798, 0.6727, 0.9053], ["O", 0.3266, 0.6307, 0.5984], ["O", 0.377, 0.3546, 0.6691], ["O", 0.4805, 0.2188, 0.622], ["O", 0.2221, 0.9197, 0.5391], ["O", 0.5981, 0.2599, 0.5533], ["O", 0.1088, 0.0923, 0.4828], ["O", 0.6066, 0.2018, 0.6876], ["O", 0.3105, 0.6994, 0.5216], ["O", 0.0465, 0.5889, 0.8559], ["Zr", 0.005, 0.4394, 0.8266], ["O", 0.9716, 0.2638, 0.7989], ["Zr", 0.5882, 0.9464, 0.787], ["O", 0.9136, 0.4401, 0.4822], ["O", 0.4123, 0.906, 0.4726], ["O", 0.2872, 0.1044, 0.5907], ["O", 0.2991, 0.4715, 0.8277], ["O", 0.1082, 0.6229, 0.688], ["O", 0.2805, 0.1986, 0.5209], ["Zr", 0.6845, 0.4594, 0.8106], ["O", 0.1238, 0.3269, 0.85], ["O", 0.4548, 0.2599, 0.7445], ["O", 0.3668, 0.8639, 0.6066], ["Dy", 0.8791, 0.8705, 0.5536], ["O", 0.4178, 0.9118, 0.7642], ["O", 0.2959, 0.8983, 0.6956], ["O", 0.111, 0.1148, 0.8564], ["O", 0.3928, 0.8031, 0.9731], ["O", 0.4071, 0.3352, 0.9732], ["O", 0.0155, 0.7462, 0.5541], ["O", 0.529, 0.112, 0.8925], ["O", 0.5562, 0.5761, 0.5085], ["O", 0.2696, 0.0716, 0.7928], ["O", 0.9202, 0.6837, 0.6496], ["Zr", 0.1486, 0.1985, 0.8012], ["O", 0.505, 0.0598, 0.554], ["O", 0.9338, 0.9564, 0.8934], ["Zr", 0.9921, 0.527, 0.6473], ["Zr", 0.4137, 0.2146, 0.5642], ["Zr", 0.5062, 0.2658, 0.9233], ["Dy", 0.1078, 0.2176, 0.6931], ["Zr", 0.4051, 0.5509, 0.5436], ["O", 0.9235, 0.1565, 0.6905], ["O", 0.2691, 0.1191, 0.6939], ["Zr", 0.1303, 0.956, 0.8861], ["O", 0.3486, 0.2048, 0.8948], ["O", 0.7039, 0.2823, 0.8082], ["O", 0.7001, 0.575, 0.7606], ["O", 0.8397, 0.8739, 0.7142], ["O", 0.9297, 0.0108, 0.801], ["Zr", 0.7181, 0.5011, 0.7004], ["O", 0.5122, 0.4654, 0.7898], ["Zr", 0.317, 0.7159, 0.9225], ["O", 0.7925, 0.2385, 0.5196], ["O", 0.5042, 0.9277, 0.8425], ["O", 0.8676, 0.2535, 0.6087], ["O", 0.2695, 0.5615, 0.9338], ["Dy", 0.4446, 0.5726, 0.8488], ["O", 0.0875, 0.1114, 0.7493], ["O", 0.0966, 0.0935, 0.6407], ["O", 0.7834, 0.5404, 0.9315], ["O", 0.8311, 0.3748, 0.9869], ["O", 0.2074, 0.8623, 0.9328], ["Dy", 0.4147, 0.8909, 0.5361], ["O", 0.2175, 0.8291, 0.7829], ["O", 0.0885, 0.4003, 0.6798], ["Dy", 0.5981, 0.0399, 0.6197], ["O", 0.755, 0.7498, 0.5932], ["Dy", 0.0464, 0.7996, 0.6739], ["O", 0.904, 0.9112, 0.6303], ["Zr", 0.06, 0.2309, 0.9033], ["Zr", 0.8386, 0.1693, 0.8204], ["Zr", 0.9324, 0.0822, 0.6212], ["O", 0.7587, 0.0946, 0.6435], ["Dy", 0.4927, 0.6255, 0.7394], ["O", 0.6626, 0.3224, 0.9102], ["Dy", 0.9498, 0.5818, 0.5332], ["O", 0.7736, 0.5015, 0.5586], ["Zr", 0.8219, 0.3469, 0.9241], ["O", 0.372, 0.4601, 0.4931], ["O", 0.3261, 0.5229, 0.7397], ["Zr", 0.4266, 0.1985, 0.685], ["O", 0.1796, 0.3336, 0.9293], ["O", 0.5764, 0.0288, 0.7312], ["O", 0.7265, 0.8446, 0.8037], ["O", 0.447, 0.4059, 0.8897]]}, "definitions": "The barrier for holes is the channel's valence edge less the insulator's, and that for electrons is the insulator's conduction edge less the channel's. By our own rule, the glass's valence edge passes over one filled level for every 20 anions, which in oxides usually puts it 0.2 to 0.7 eV under the highest, and with nitrogen can put it further. Its conduction edge passes over up to as many empty levels that are spread over fewer than ten atoms.", "run_times": ["r²SCAN and HSE06 on the channel's crystal in our DFT code (8 atoms): 279 s on 16 vCPUs (AMD EPYC).", "melt, quench and vibrations of the glass with PET-MAD, 6 runs (87 atoms): 857 to 2,019 s each on 4 vCPUs (AMD EPYC, Intel Xeon).", "r²SCAN relaxation of the glass in our DFT code, 6 runs (87 atoms): 115 to 360 s each on 16 vCPUs (AMD EPYC, Intel Xeon).", "levels of the glass in our DFT code, once with HSE06 and twice with dielectric-dependent PBE0, 6 runs (87 atoms): 137 to 393 s each on 16 vCPUs (AMD EPYC, Intel Xeon).", "melt and quench of the insulator on the channel with PET-MAD, 10 runs (245 atoms): 745 to 2,674 s each on 16 vCPUs (AMD EPYC, Intel Xeon).", "r²SCAN relaxation of the stack in our DFT code, 10 runs (245 atoms): 249 to 800 s each on 16 vCPUs (AMD EPYC, Intel Xeon)."]}